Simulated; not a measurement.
{"formula": "Ta2OCl8", "space_group": "C2/m", "property": "band gap", "method": {"name": "HSE06, without phonons or spin–orbit coupling, but for the values that name the coupling", "program": "dft", "known_error": "In our tests on crystals of molecules or rare-gas atoms, HSE06's gap was 2 to 4.6 eV narrower than our G₀W₀'s and 3.8 narrower than one measured band gap, though 0.3 above one edge of absorption."}, "notes": ["HSE06's band edges were sought on its k-mesh, at points where the ground state's bands lie at or near their edges, and where its own levels pointed to a narrower gap. So a place that symmetry doesn't fix is usually taken from those bands, and is only rough.", "The change that spin–orbit coupling makes to the gap is from HSE06 made self-consistent with it.", "Coordinates of k are in the reciprocal axes of the conventional cell."], "values": {"band_gap_eV": 4.09, "gap_type": "indirect", "valence_top_at": "zone-boundary point k = (0, 0, 0.5)", "conduction_bottom_at": "zone-boundary point k = (0, 1, 0.5)", "least_direct_gap_eV": 4.2, "least_direct_gap_at": "near k = (0.51, 0, 0.39)", "band_gap_with_spin_orbit_eV": 4.04, "least_direct_gap_with_spin_orbit_eV": 4.12}, "structure": {"cell": {"a": 8.406, "b": 10.267, "c": 7.793, "beta": 102.01}, "sites": [["Ta", "4i", 0.1291, 0, 0.2316], ["O", "2a", 0, 0, 0], ["Cl", "4i", 0.2801, 0, 0.5199], ["Cl", "4i", 0.3562, 0, 0.1187], ["Cl", "8j", 0.0182, 0.1958, 0.2764]], "relaxed_in": "r²SCAN+rVV10", "starting_structure": "a calculated one from the Alexandria database"}, "ground_state": {"method": "r²SCAN+rVV10", "program": "dft", "energy_above_hull_meV_per_atom": 75, "band_gap_eV": 3.22, "band_gap_with_spin_orbit_eV": 3.16, "magnetic_order": "none"}, "run_times": {"this_property": ["HSE06 single point with band energies, 2 runs (11 atoms): 13 s (12 k-points, bands at 4 k-points) and 18 s (18 k-points, bands at 6 k-points) on 16 vCPUs (Intel Xeon).", "HSE06+SOC single point with band energies (11 atoms, 12 k-points, bands at 4 k-points): 91 s on 16 vCPUs (Intel Xeon).", "Together these used 33 vCPU-minutes."]}}